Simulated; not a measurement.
{"formula": "TlAsS2", "space_group": "P2_1/c", "property": "the gap in a hybrid whose exact exchange follows the crystal's screening at every distance", "method": {"name": "a range-separated dielectric-dependent hybrid, starting from the crystal as relaxed in r²SCAN+rVV10", "program": "dft", "run_in": "DD-RSH-CAM with spin–orbit coupling", "in_general": "DD-RSH-CAM (Chen et al., 2018, Phys. Rev. Materials 2, 073803) has full exact exchange at short range, and at long range a share 1/ε∞, by r²SCAN. Elements beyond Ni bring spin–orbit coupling, except beside some lanthanides. Zero-point motion is omitted. On 37 semiconductors without O or Cu, at measured cells, its mean error was 0.16 eV, and plain HSE06's 0.22. Many oxides' gaps are 0.5 to 1 eV too wide. The DFT code gives the permittivity, the screening and the levels. Our own scripts fit the range, and find the band edges, taking levels between the k-mesh's points from a like hybrid of shorter range."}, "values": {"band_gap_by_DD-RSH-CAM_in_eV": 2.28, "excess_of_the_least_direct_gap_over_the_band_gap_by_DD-RSH-CAM_in_eV": 0.2, "electronic_permittivity_by_r²SCAN": 7.74, "inverse_range_of_the_screening_in_Å⁻¹": 1.2}, "structure": {"cell": {"a": 6.097, "b": 11.36, "c": 12.3, "beta": 104.65}, "sites": [["Tl", "4e", 0.165, 0.1864, 0.0539], ["Tl", "4e", 0.2677, 0.5572, 0.8992], ["As", "4e", 0.2244, 0.6648, 0.1941], ["As", "4e", 0.4635, 0.0886, 0.8632], ["S", "4e", 0.1874, 0.5577, 0.6497], ["S", "4e", 0.2679, 0.0388, 0.681], ["S", "4e", 0.2788, 0.6851, 0.3754], ["S", "4e", 0.421, 0.2109, 0.3319]], "relaxed_in": "r²SCAN+rVV10", "starting_structure": "a measured one from the Crystallography Open Database"}, "notes_on_the_results": {"notes": ["The DFT code calculated the crystal as relaxed in r²SCAN+rVV10, with no atom moved, and made its orbitals self-consistent in the dielectric-dependent hybrid DD-RSH-CAM. Here its share of exact exchange falls from 100% at short range to 12.9% at long range, and the rest is PBE's. The share is half way down when two electrons are 0.40 Å apart.", "The share at long range is the inverse of the electronic permittivity, which by perturbation theory in r²SCAN is 7.74, the mean of the principal values 7.02, 7.50 and 8.70.", "The inverse range, μ = 1.20 Å⁻¹, is fitted to the screening, as calculated at 1842 wavevectors in the random-phase approximation on r²SCAN's bands.", "Band gap in DD-RSH-CAM, with spin–orbit coupling: 2.28 eV, indirect, from a point near k = (0.42, 0.04, −0.43) to Γ. The least direct gap is 2.47 eV, at the zone-boundary point k = (0.5, 0, 0). Without the coupling the band gap is 2.35 eV. The change that the coupling makes was found on a coarser k-mesh. Here k is in the reciprocal axes of the conventional cell."]}, "run_times": {"this_calculation": ["r²SCAN DFPT permittivity and Born charges with their ground state (32 atoms, 20 k-points, further k-points of its own for the field's response): 4.8 min on 16 vCPUs (Intel Xeon).", "RPA@r²SCAN dielectric matrix at one q-point with its ground state (32 atoms, 2 k-points, 3,438 empty bands, 100 eV screening cutoff): 4.3 min on 16 vCPUs (AMD EPYC).", "DD-RSH-CAM single point, 2 runs (32 atoms): 79 s (6 k-points) and 5.5 min (12 k-points) on 32 vCPUs (AMD EPYC).", "DD-RSH-CAM's screened stand-in single point with band energies, 2 runs (32 atoms, bands at 10 k-points): 5.0 min (6 k-points) and 16 min (12 k-points) on 32 vCPUs (AMD EPYC).", "r²SCAN+SOC single point with band energies (32 atoms, 12 k-points, with a search for the band edges over many further k-points): 44 s on 16 vCPUs (Intel Xeon).", "DD-RSH-CAM+SOC single point (32 atoms, 6 k-points): 23 min on 32 vCPUs (Intel Xeon).", "DD-RSH-CAM's screened stand-in+SOC single point with band energies (32 atoms, 6 k-points, bands at 3 k-points): 17 min on 32 vCPUs (AMD EPYC).", "Together these used 39 vCPU-hours."]}}